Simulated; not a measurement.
{"formula": "NaPb", "space_group": "I4_1/acd", "property": "refractive index and optical absorption", "method": {"name": "r²SCAN with spin–orbit coupling, by independent particles, with the shift that would give HSE06's gap without the coupling, and without excitons, local fields or phonons", "program": "our DFT code", "known_error": "In our tests it missed 15 measured gaps of compounds of Tl, Pb or Bi by 0.4 eV on average, mostly too low, and eight refractive indices were 4% too high."}, "notes": ["Each transition is smeared by 0.1 eV, which limits how well an onset is placed.", "The remaining notes are on the crystal's structure and ground state.", "Without spin–orbit coupling, the gap in r²SCAN of a compound of Pb, Bi or Po can be far wider than the real one, as it is in PbTe and Bi₂Te₃."], "caution": "The crystal's structure or ground state is in some doubt; see the notes after the results.", "values": {"refractive_index_at_long_wavelengths": 5.57, "electronic_permittivity": 31.0, "refractive_index_at_589_nm": 2.84, "refractive_index_at_589_nm_by_polarisation": {"across c": 2.97, "along c": 2.59}, "birefringence_at_long_wavelengths": 0.366, "birefringence_at_589_nm": 0.379, "abbe_number": null, "onset_of_direct_absorption_at_1_per_μm_eV": 0.49, "onset_above_band_gap_eV": 0.17, "onset_of_direct_absorption_at_10_per_μm_eV": 0.74, "direct_absorption_at_589_nm_per_μm": 72, "efficiency_of_an_ideal_solar_cell_0.5_μm_thick_by_direct_absorption_percent": 5.4}, "structure": {"origin_choice": 2, "cell": {"a": 10.589, "c": 17.844}, "sites": [["Na", "16e", 0.117, 0, 0.25], ["Na", "16f", 0.1283, 0.3783, 0.125], ["Pb", "32g", 0.0697, 0.1193, 0.4381]], "relaxed_in": "r²SCAN", "starting_structure": "a measured one from the Crystallography Open Database"}, "ground_state": {"method": "r²SCAN", "program": "our DFT code", "energy_above_hull_meV_per_atom": 0, "magnetic_order": "none"}, "notes_on_the_results": {"notes": ["No transition is moved, since without the coupling the least direct gap is already 0.35 eV, as in HSE06. The coupling widens r²SCAN's least direct gap by 0.05 eV, to 0.40 eV. It widens r²SCAN's band gap by 0.05 eV, and the same change turns the 0.27 eV in HSE06 into 0.31 eV.", "The polarisations' onsets lie close together: their spread, from where one reaches 1 per μm to where all do, is 0.04 eV.", "Up to 7 eV, the mean ε₂, smoothed by 0.1 eV, has a peak of 42 at 1.2 eV.", "Light of 589 nm lies above the direct gap, so the index there is the real part of a complex one, which we haven't tested and which can change fast with the wavelength. The mean index doesn't rise from 656 nm to 486, where it is 3.02 and 2.10, so it has no Abbe number.", "Sunlight (AM1.5G) offers 68.8 mA/cm² above the band gap of 0.31 eV, of which a film 500 nm thick on a mirror, with no reflection at its front, absorbs 65.9 by direct transitions. With only the radiative loss of a perfect absorber with that gap, a film's efficiency would be 5.4%.", "Without the coupling, by the same functional and shift, absorption would reach 1 per μm at 0.59 eV, which is 0.32 eV above its band gap of 0.27 eV; at 589 nm the absorption would be 80 per μm and the index 2.44; a film's efficiency would be 3.3%.", "The onsets share the error of HSE06's gap. In our tests on 27 semiconductors to which it gave under 1 eV, HSE06 missed the measured gap by 0.2 eV on average.", "The remaining notes are on the crystal's structure and ground state.", "Only estimates put some other structures of this formula higher, so one may still be lower. They rest partly on stored DFT results in ABINIT's r²SCAN and our DFT code's r²SCAN, shifted by a fit to the scale of our DFT code's r²SCAN, and partly on a structure that a learned potential relaxed, and DFT didn't.", "The ground state's band edges weren't searched for again with spin–orbit coupling, so its gap with that may be too wide."]}, "run_times": {"this_property": ["Our DFT code, r²SCAN single point (32 atoms, 16 k-points): 19 s on 4 vCPUs (AMD EPYC).", "Our DFT code, HSE06 single point with band energies, 4 runs (32 atoms, 2×2×2 k-mesh): from 46 s to 62 s (both of those: bands at 6 k-points) on 32 vCPUs, summing to 3.7 min.", "Our DFT code, r²SCAN+SOC single point with band energies (32 atoms, 16 k-points, with a search for the band edges over many further k-points): 44 s on 16 vCPUs (AMD EPYC).", "Our DFT code, r²SCAN+SOC ground state and band symmetries (32 atoms, 4×4×4 k-mesh): 14 min on 16 vCPUs (AMD EPYC).", "Our DFT code, r²SCAN+SOC single point with independent-particle optics (32 atoms, 75 k-points, 600-point k-mesh for the optics, 714 bands): 17 min on 16 vCPUs (AMD EPYC).", "Our DFT code, r²SCAN single point with independent-particle optics (32 atoms, 75 k-points, 600-point k-mesh for the optics, 357 bands): 2.8 min on 16 vCPUs (AMD EPYC).", "Our DFT code, r²SCAN single point with independent-particle optics (32 atoms, 32 k-points, 357 bands, k·p interpolation between the k-points): 5.0 min on 4 vCPUs (AMD EPYC).", "Together these used 12 vCPU-hours."]}}